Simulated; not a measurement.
{"formula": "Zr2TiIr9", "space_group": "P4/mmm", "property": "orbital make-up of the electronic states", "method": {"name": "r²SCAN, with Löwdin's projections of the states", "program": "our DFT code", "known_error": "In our tests on 61 crystals, our DFT code and VASP agreed within 0.05 eV on a centre and 1 point on a share nine times in ten, but another choice of orbitals often changes a share by 10 to 60% of itself, and typically moves a centre by 0.1 eV, or by 0.3 for an early metal's d and 0.7 for a metal's p."}, "notes": ["Our DFT code projects the states on free atoms' orbitals, made orthogonal by Löwdin's method, and our own script averages over energy, so counts and shares are approximate.", "A shell's centre is the mean energy of the middle 80% of its filled states, over all its element's atoms, and its marks are the means around their 10% and 90% points. Its count includes its share of the bonds, so a formally empty shell has one too.", "Energies are from the Fermi level, and states are counted down to −12 eV, or −17 for Zr 4d and Ti 3d. A shell may have gaps between its marks, so its centre is a mean and needn't be a level. Weight in a distant band can pull a mark far out, and the centre too.", "Densities of states are of both spins, and are converged to about 5%, except beside narrow peaks and in dips. Those at the Fermi level are averaged over about 0.1 eV, so beside a steep edge they take in its tail.", "The rest of the states lies in shells that aren't named, such as most elements' outer s, or in no orbital, as between the atoms. Most metals' empty p shells aren't projected on, so their neighbours' counts and shares take in part of that weight.", "These states are calculated without spin–orbit coupling, which would split Ir 5d."], "structure": {"cell": {"a": 3.923, "c": 11.754}, "sites": [["Zr", "2g", 0, 0, 0.3306], ["Ti", "1a", 0, 0, 0], ["Ir", "1c", 0.5, 0.5, 0], ["Ir", "2e", 0, 0.5, 0.5], ["Ir", "2h", 0.5, 0.5, 0.3308], ["Ir", "4i", 0, 0.5, 0.1593]], "relaxed_in": "r²SCAN", "starting_structure": "a calculated one from the Alexandria database"}, "values": {"filled_shells": {"Zr 4d": {"electrons_per_atom": 3.1, "centre_eV": -3.26, "lower_mark_eV": -5.9, "upper_mark_eV": -0.6}, "Ti 3d": {"electrons_per_atom": 2.8, "centre_eV": -2.56, "lower_mark_eV": -5.6, "upper_mark_eV": -0.4}, "Ir 5d": {"electrons_per_atom": 7.9, "centre_eV": -3.11, "lower_mark_eV": -5.6, "upper_mark_eV": -0.8}}, "states_at_the_fermi_level_per_eV_per_atom": 0.68, "mean_states_per_eV_per_atom_in_ranges_from_the_fermi_level": {"−1.5 to 0 eV": 1.09, "−0.3 to 0 eV": 0.9, "0 to 0.3 eV": 0.53, "0 to 1.5 eV": 0.43}, "shares_at_the_fermi_level_percent": {"Ir 5d": 72, "Zr 4d": 7, "Ti 3d": 5, "the rest": 15}, "states_at_the_fermi_level_per_eV_per_atom_of_its_element": {"Zr 4d": 0.29, "Ti 3d": 0.43, "Ir 5d": 0.65}}, "ground_state": {"method": "r²SCAN", "program": "our DFT code", "energy_above_hull_meV_per_atom": 7, "magnetic_order": "none"}, "notes_on_the_results": {"notes": ["Within 1.5 eV of the Fermi level the density of states, per eV and atom and averaged over about 0.1 eV, is highest (1.44) at −1.10 eV. Within 1.5 eV of the Fermi level it is lowest (0.31) at +0.75 eV."]}, "run_times": {"this_property": ["Our DFT code, r²SCAN single point with density of states (12 atoms, 243 k-points, 1,734-point k-mesh for the density of states): 13 s on 16 vCPUs (AMD EPYC)."]}}